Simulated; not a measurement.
{"series": "infrared bands: on amorphous SiO₂ with 4.1 OH per nm²: a precursor of Si binds at O–H and loses Me as CH₄", "what_changes": "the rest of the precursor", "about": "These values are gathered from the members' own records, and the series may have further members that aren't given here. A pair of members is compared in the methods that have both. The methods disagree on it if two put it in opposite orders, each by more than any stated margin, and it's otherwise too close to tell if one is within that margin. Signs are counted likewise. A percentage is null where the mean size is within the margin. Agreement between methods doesn't show that they're right.", "quantities": [{"quantity": "the harmonic wavenumber of the mean C–H stretch of CH₃ on N, after the step, in cm⁻¹", "methods_and_checks": ["Plane-wave PAW DFT on slabs in VASP 6.6.1, with each method's force constants at its own minimum, for the atoms around the named group alone. In the quantity's name, M stands for an added group's central atom, A for one of the face's own atoms other than C, N, O or a chalcogen, and Hal for a halogen. A mean is over r²SCAN+rVV10's modes of that motion, by our code's assignment, whatever their phase or intensity, so neither it nor a highest mode need be where a member's band peaks. The other methods' modes are matched to those. Anharmonicity, which these values lack, lowers a stretch of H by about 4%, or more if it's hydrogen-bonded. Against 27 measured bands of groups on oxides and nitrides, mostly as powders or films, r²SCAN+rVV10's wavenumbers (with anharmonicity for stretches of H, and otherwise harmonic) are a median 1.5% off, or 27 cm⁻¹, with 11 too high. 25 are within 6%, and the worst is 9% off. Of 24 differences of 20 cm⁻¹ or more between like bands, 19 have the right sign, and their median error is 60%. 2 more measured bands couldn't be matched with a calculated one. 1 hadn't finished, and couldn't turn the verdict. That missed our marks, which were a median of 2.5%, nine in ten within 6%, four signs in five, and differences to 50%."], "members": [{"member": "SiMe₂(NMe₂)₂", "r²SCAN+rVV10": 3035.0, "rev-vdW-DF2": 2955.0}, {"member": "SiMe₃(NMe₂)", "note": "Its own record lists a doubt.", "r²SCAN+rVV10": 3050.0, "rev-vdW-DF2": 2967.0, "PBEsol": 2989.0}], "agreement": {"margin": 10.0, "all methods": {"on_each_member's_sign": {"agree": 2, "disagree": 0}, "on_each_pair's_order": {"agree": 1, "disagree": 0}}, "rev-vdW-DF2 against r²SCAN+rVV10": {"on_each_member's_sign": {"agree": 2, "disagree": 0}, "on_each_pair's_order": {"agree": 1, "disagree": 0}, "mean_difference": -81.5, "mean_absolute_difference_as_percent_of_the_mean_size": 2.7, "mean_absolute_difference_in_changes_between_members_as_percent_of_their_mean_size": 20.0}}}, {"quantity": "the harmonic wavenumber of the mean C–H stretch of CH₃ on M, after the step, in cm⁻¹", "methods_and_checks": ["Plane-wave PAW DFT on slabs in VASP 6.6.1, with each method's force constants at its own minimum, for the atoms around the named group alone. In the quantity's name, M stands for an added group's central atom, A for one of the face's own atoms other than C, N, O or a chalcogen, and Hal for a halogen. A mean is over r²SCAN+rVV10's modes of that motion, by our code's assignment, whatever their phase or intensity, so neither it nor a highest mode need be where a member's band peaks. The other methods' modes are matched to those. Anharmonicity, which these values lack, lowers a stretch of H by about 4%, or more if it's hydrogen-bonded. Against 27 measured bands of groups on oxides and nitrides, mostly as powders or films, r²SCAN+rVV10's wavenumbers (with anharmonicity for stretches of H, and otherwise harmonic) are a median 1.5% off, or 27 cm⁻¹, with 11 too high. 25 are within 6%, and the worst is 9% off. Of 24 differences of 20 cm⁻¹ or more between like bands, 19 have the right sign, and their median error is 60%. 2 more measured bands couldn't be matched with a calculated one. 1 hadn't finished, and couldn't turn the verdict. That missed our marks, which were a median of 2.5%, nine in ten within 6%, four signs in five, and differences to 50%."], "members": [{"member": "SiMe₂(NMe₂)₂", "note": "Here it's the mean C–H stretch of CH₃ on Si.", "r²SCAN+rVV10": 3075.0, "rev-vdW-DF2": 2993.0}, {"member": "SiMe₃(NC₄H₈)", "note": "Here it's the mean C–H stretch of CH₃ on Si.", "r²SCAN+rVV10": 3076.0, "rev-vdW-DF2": 2994.0}, {"member": "SiMe₃(NEt₂)", "note": "Here it's the mean C–H stretch of CH₃ on Si.", "r²SCAN+rVV10": 3076.0, "rev-vdW-DF2": 2990.0, "PBEsol": 3013.0}, {"member": "SiMe₃(NMe₂)", "note": "Here it's the mean C–H stretch of CH₃ on Si. Its own record lists a doubt.", "r²SCAN+rVV10": 3079.0, "rev-vdW-DF2": 2994.0, "PBEsol": 3014.0}, {"member": "SiMe₃(OEt)", "note": "Here it's the mean C–H stretch of CH₃ on Si.", "r²SCAN+rVV10": 3085.0, "rev-vdW-DF2": 2998.0, "PBEsol": 3020.0}, {"member": "SiMe₃(OMe)", "note": "Here it's the mean C–H stretch of CH₃ on Si.", "r²SCAN+rVV10": 3080.0, "rev-vdW-DF2": 2996.0, "PBEsol": 3011.0}, {"member": "SiMe₃Cl", "note": "Here it's the mean C–H stretch of CH₃ on Si.", "r²SCAN+rVV10": 3082.0, "rev-vdW-DF2": 2999.0, "PBEsol": 3018.0}], "agreement": {"margin": 10.0, "all methods": {"on_each_member's_sign": {"agree": 7, "disagree": 0}, "on_each_pair's_order": {"agree": 0, "disagree": 0, "too_close_to_tell": 21}}, "rev-vdW-DF2 against r²SCAN+rVV10": {"on_each_member's_sign": {"agree": 7, "disagree": 0}, "on_each_pair's_order": {"agree": 0, "disagree": 0, "too_close_to_tell": 21}, "mean_difference": -84.1, "mean_absolute_difference_as_percent_of_the_mean_size": 2.7, "mean_absolute_difference_in_changes_between_members_as_percent_of_their_mean_size": null}, "PBEsol against r²SCAN+rVV10": {"on_each_member's_sign": {"agree": 5, "disagree": 0}, "on_each_pair's_order": {"agree": 0, "disagree": 0, "too_close_to_tell": 10}, "mean_difference": -65.2, "mean_absolute_difference_as_percent_of_the_mean_size": 2.1, "mean_absolute_difference_in_changes_between_members_as_percent_of_their_mean_size": null}}}, {"quantity": "the harmonic wavenumber of the mean umbrella of CH₃ on N, after the step, in cm⁻¹", "methods_and_checks": ["Plane-wave PAW DFT on slabs in VASP 6.6.1, with each method's force constants at its own minimum, for the atoms around the named group alone. In the quantity's name, M stands for an added group's central atom, A for one of the face's own atoms other than C, N, O or a chalcogen, and Hal for a halogen. A mean is over r²SCAN+rVV10's modes of that motion, by our code's assignment, whatever their phase or intensity, so neither it nor a highest mode need be where a member's band peaks. The other methods' modes are matched to those. Anharmonicity, which these values lack, lowers a stretch of H by about 4%, or more if it's hydrogen-bonded. Against 27 measured bands of groups on oxides and nitrides, mostly as powders or films, r²SCAN+rVV10's wavenumbers (with anharmonicity for stretches of H, and otherwise harmonic) are a median 1.5% off, or 27 cm⁻¹, with 11 too high. 25 are within 6%, and the worst is 9% off. Of 24 differences of 20 cm⁻¹ or more between like bands, 19 have the right sign, and their median error is 60%. 2 more measured bands couldn't be matched with a calculated one. 1 hadn't finished, and couldn't turn the verdict. That missed our marks, which were a median of 2.5%, nine in ten within 6%, four signs in five, and differences to 50%."], "members": [{"member": "SiMe₂(NMe₂)₂", "r²SCAN+rVV10": 1445.0, "rev-vdW-DF2": 1405.0}, {"member": "SiMe₃(NMe₂)", "note": "Its own record lists a doubt.", "r²SCAN+rVV10": 1443.0, "rev-vdW-DF2": 1403.0, "PBEsol": 1373.0}], "agreement": {"margin": 10.0, "all methods": {"on_each_member's_sign": {"agree": 2, "disagree": 0}, "on_each_pair's_order": {"agree": 0, "disagree": 0, "too_close_to_tell": 1}}, "rev-vdW-DF2 against r²SCAN+rVV10": {"on_each_member's_sign": {"agree": 2, "disagree": 0}, "on_each_pair's_order": {"agree": 0, "disagree": 0, "too_close_to_tell": 1}, "mean_difference": -40.0, "mean_absolute_difference_as_percent_of_the_mean_size": 2.8, "mean_absolute_difference_in_changes_between_members_as_percent_of_their_mean_size": null}}}, {"quantity": "the harmonic wavenumber of the mean umbrella of CH₃ on M, after the step, in cm⁻¹", "methods_and_checks": ["Plane-wave PAW DFT on slabs in VASP 6.6.1, with each method's force constants at its own minimum, for the atoms around the named group alone. In the quantity's name, M stands for an added group's central atom, A for one of the face's own atoms other than C, N, O or a chalcogen, and Hal for a halogen. A mean is over r²SCAN+rVV10's modes of that motion, by our code's assignment, whatever their phase or intensity, so neither it nor a highest mode need be where a member's band peaks. The other methods' modes are matched to those. Anharmonicity, which these values lack, lowers a stretch of H by about 4%, or more if it's hydrogen-bonded. Against 27 measured bands of groups on oxides and nitrides, mostly as powders or films, r²SCAN+rVV10's wavenumbers (with anharmonicity for stretches of H, and otherwise harmonic) are a median 1.5% off, or 27 cm⁻¹, with 11 too high. 25 are within 6%, and the worst is 9% off. Of 24 differences of 20 cm⁻¹ or more between like bands, 19 have the right sign, and their median error is 60%. 2 more measured bands couldn't be matched with a calculated one. 1 hadn't finished, and couldn't turn the verdict. That missed our marks, which were a median of 2.5%, nine in ten within 6%, four signs in five, and differences to 50%."], "members": [{"member": "SiMe₂(NMe₂)₂", "note": "Here it's the mean umbrella of CH₃ on Si.", "r²SCAN+rVV10": 1277.0, "rev-vdW-DF2": 1249.0}, {"member": "SiMe₃(NC₄H₈)", "note": "Here it's the mean umbrella of CH₃ on Si.", "r²SCAN+rVV10": 1277.0, "rev-vdW-DF2": 1246.0}, {"member": "SiMe₃(NEt₂)", "note": "Here it's the mean umbrella of CH₃ on Si.", "r²SCAN+rVV10": 1277.0, "rev-vdW-DF2": 1249.0, "PBEsol": 1223.0}, {"member": "SiMe₃(NMe₂)", "note": "Here it's the mean umbrella of CH₃ on Si. Its own record lists a doubt.", "r²SCAN+rVV10": 1283.0, "rev-vdW-DF2": 1255.0, "PBEsol": 1244.0}, {"member": "SiMe₃(OEt)", "note": "Here it's the mean umbrella of CH₃ on Si.", "r²SCAN+rVV10": 1281.0, "rev-vdW-DF2": 1253.0, "PBEsol": 1227.0}, {"member": "SiMe₃(OMe)", "note": "Here it's the mean umbrella of CH₃ on Si.", "r²SCAN+rVV10": 1281.0, "rev-vdW-DF2": 1254.0, "PBEsol": 1227.0}, {"member": "SiMe₃Cl", "note": "Here it's the mean umbrella of CH₃ on Si.", "r²SCAN+rVV10": 1278.0, "rev-vdW-DF2": 1249.0, "PBEsol": 1223.0}], "agreement": {"margin": 10.0, "all methods": {"on_each_member's_sign": {"agree": 7, "disagree": 0}, "on_each_pair's_order": {"agree": 0, "disagree": 0, "too_close_to_tell": 21}}, "rev-vdW-DF2 against r²SCAN+rVV10": {"on_each_member's_sign": {"agree": 7, "disagree": 0}, "on_each_pair's_order": {"agree": 0, "disagree": 0, "too_close_to_tell": 21}, "mean_difference": -28.4, "mean_absolute_difference_as_percent_of_the_mean_size": 2.2, "mean_absolute_difference_in_changes_between_members_as_percent_of_their_mean_size": null}, "PBEsol against r²SCAN+rVV10": {"on_each_member's_sign": {"agree": 5, "disagree": 0}, "on_each_pair's_order": {"agree": 0, "disagree": 0, "too_close_to_tell": 10}, "mean_difference": -51.2, "mean_absolute_difference_as_percent_of_the_mean_size": 4.0, "mean_absolute_difference_in_changes_between_members_as_percent_of_their_mean_size": null}}}, {"quantity": "the harmonic wavenumber of the highest heavy-atom stretch of CH₃ on M, after the step, in cm⁻¹", "methods_and_checks": ["Plane-wave PAW DFT on slabs in VASP 6.6.1, with each method's force constants at its own minimum, for the atoms around the named group alone. In the quantity's name, M stands for an added group's central atom, A for one of the face's own atoms other than C, N, O or a chalcogen, and Hal for a halogen. A mean is over r²SCAN+rVV10's modes of that motion, by our code's assignment, whatever their phase or intensity, so neither it nor a highest mode need be where a member's band peaks. The other methods' modes are matched to those. Anharmonicity, which these values lack, lowers a stretch of H by about 4%, or more if it's hydrogen-bonded. Against 27 measured bands of groups on oxides and nitrides, mostly as powders or films, r²SCAN+rVV10's wavenumbers (with anharmonicity for stretches of H, and otherwise harmonic) are a median 1.5% off, or 27 cm⁻¹, with 11 too high. 25 are within 6%, and the worst is 9% off. Of 24 differences of 20 cm⁻¹ or more between like bands, 19 have the right sign, and their median error is 60%. 2 more measured bands couldn't be matched with a calculated one. 1 hadn't finished, and couldn't turn the verdict. That missed our marks, which were a median of 2.5%, nine in ten within 6%, four signs in five, and differences to 50%."], "members": [{"member": "SiMe₂(NMe₂)₂", "note": "Here it's the highest heavy-atom stretch of CH₃ on Si.", "r²SCAN+rVV10": 769.0, "rev-vdW-DF2": 748.0}, {"member": "SiMe₃(NEt₂)", "note": "Here it's the highest heavy-atom stretch of CH₃ on Si.", "r²SCAN+rVV10": 799.0, "rev-vdW-DF2": 784.0, "PBEsol": 785.0}, {"member": "SiMe₃(OEt)", "note": "Here it's the highest heavy-atom stretch of CH₃ on Si.", "r²SCAN+rVV10": 823.0, "rev-vdW-DF2": 802.0, "PBEsol": 802.0}, {"member": "SiMe₃(OMe)", "note": "Here it's the highest heavy-atom stretch of CH₃ on Si.", "r²SCAN+rVV10": 823.0, "rev-vdW-DF2": 803.0, "PBEsol": 806.0}, {"member": "SiMe₃Cl", "note": "Here it's the highest heavy-atom stretch of CH₃ on Si.", "r²SCAN+rVV10": 815.0, "rev-vdW-DF2": 795.0, "PBEsol": 798.0}], "agreement": {"margin": 10.0, "all methods": {"on_each_member's_sign": {"agree": 5, "disagree": 0}, "on_each_pair's_order": {"agree": 7, "disagree": 0, "too_close_to_tell": 3}}, "rev-vdW-DF2 against r²SCAN+rVV10": {"on_each_member's_sign": {"agree": 5, "disagree": 0}, "on_each_pair's_order": {"agree": 7, "disagree": 0, "too_close_to_tell": 3}, "mean_difference": -19.4, "mean_absolute_difference_as_percent_of_the_mean_size": 2.4, "mean_absolute_difference_in_changes_between_members_as_percent_of_their_mean_size": 9.8}, "PBEsol against r²SCAN+rVV10": {"on_each_member's_sign": {"agree": 4, "disagree": 0}, "on_each_pair's_order": {"agree": 3, "disagree": 0, "too_close_to_tell": 3}, "mean_difference": -17.2, "mean_absolute_difference_as_percent_of_the_mean_size": 2.1, "mean_absolute_difference_in_changes_between_members_as_percent_of_their_mean_size": 26.2}}}, {"quantity": "the harmonic wavenumber of the mean C–H stretch of CH₂ on C and N, after the step, in cm⁻¹", "methods_and_checks": ["Plane-wave PAW DFT on slabs in VASP 6.6.1, with each method's force constants at its own minimum, for the atoms around the named group alone. In the quantity's name, M stands for an added group's central atom, A for one of the face's own atoms other than C, N, O or a chalcogen, and Hal for a halogen. A mean is over r²SCAN+rVV10's modes of that motion, by our code's assignment, whatever their phase or intensity, so neither it nor a highest mode need be where a member's band peaks. The other methods' modes are matched to those. Anharmonicity, which these values lack, lowers a stretch of H by about 4%, or more if it's hydrogen-bonded. Against 27 measured bands of groups on oxides and nitrides, mostly as powders or films, r²SCAN+rVV10's wavenumbers (with anharmonicity for stretches of H, and otherwise harmonic) are a median 1.5% off, or 27 cm⁻¹, with 11 too high. 25 are within 6%, and the worst is 9% off. Of 24 differences of 20 cm⁻¹ or more between like bands, 19 have the right sign, and their median error is 60%. 2 more measured bands couldn't be matched with a calculated one. 1 hadn't finished, and couldn't turn the verdict. That missed our marks, which were a median of 2.5%, nine in ten within 6%, four signs in five, and differences to 50%."], "members": [{"member": "SiMe₃(NC₄H₈)", "r²SCAN+rVV10": 3040.0, "rev-vdW-DF2": 2960.0}, {"member": "SiMe₃(NEt₂)", "r²SCAN+rVV10": 3025.0, "rev-vdW-DF2": 2944.0, "PBEsol": 2955.0}], "agreement": {"margin": 10.0, "all methods": {"on_each_member's_sign": {"agree": 2, "disagree": 0}, "on_each_pair's_order": {"agree": 1, "disagree": 0}}, "rev-vdW-DF2 against r²SCAN+rVV10": {"on_each_member's_sign": {"agree": 2, "disagree": 0}, "on_each_pair's_order": {"agree": 1, "disagree": 0}, "mean_difference": -80.5, "mean_absolute_difference_as_percent_of_the_mean_size": 2.7, "mean_absolute_difference_in_changes_between_members_as_percent_of_their_mean_size": 6.7}}}, {"quantity": "the harmonic wavenumber of the mean scissor of CH₂ on C and N, after the step, in cm⁻¹", "methods_and_checks": ["Plane-wave PAW DFT on slabs in VASP 6.6.1, with each method's force constants at its own minimum, for the atoms around the named group alone. In the quantity's name, M stands for an added group's central atom, A for one of the face's own atoms other than C, N, O or a chalcogen, and Hal for a halogen. A mean is over r²SCAN+rVV10's modes of that motion, by our code's assignment, whatever their phase or intensity, so neither it nor a highest mode need be where a member's band peaks. The other methods' modes are matched to those. Anharmonicity, which these values lack, lowers a stretch of H by about 4%, or more if it's hydrogen-bonded. Against 27 measured bands of groups on oxides and nitrides, mostly as powders or films, r²SCAN+rVV10's wavenumbers (with anharmonicity for stretches of H, and otherwise harmonic) are a median 1.5% off, or 27 cm⁻¹, with 11 too high. 25 are within 6%, and the worst is 9% off. Of 24 differences of 20 cm⁻¹ or more between like bands, 19 have the right sign, and their median error is 60%. 2 more measured bands couldn't be matched with a calculated one. 1 hadn't finished, and couldn't turn the verdict. That missed our marks, which were a median of 2.5%, nine in ten within 6%, four signs in five, and differences to 50%."], "members": [{"member": "SiMe₃(NC₄H₈)", "r²SCAN+rVV10": 1501.0, "rev-vdW-DF2": 1459.0}, {"member": "SiMe₃(NEt₂)", "r²SCAN+rVV10": 1478.0, "rev-vdW-DF2": 1435.0, "PBEsol": 1412.0}], "agreement": {"margin": 10.0, "all methods": {"on_each_member's_sign": {"agree": 2, "disagree": 0}, "on_each_pair's_order": {"agree": 1, "disagree": 0}}, "rev-vdW-DF2 against r²SCAN+rVV10": {"on_each_member's_sign": {"agree": 2, "disagree": 0}, "on_each_pair's_order": {"agree": 1, "disagree": 0}, "mean_difference": -42.5, "mean_absolute_difference_as_percent_of_the_mean_size": 2.9, "mean_absolute_difference_in_changes_between_members_as_percent_of_their_mean_size": 4.3}}}, {"quantity": "the harmonic wavenumber of the highest heavy-atom stretch of O on A and M, after the step, in cm⁻¹", "methods_and_checks": ["Plane-wave PAW DFT on slabs in VASP 6.6.1, with each method's force constants at its own minimum, for the atoms around the named group alone. In the quantity's name, M stands for an added group's central atom, A for one of the face's own atoms other than C, N, O or a chalcogen, and Hal for a halogen. A mean is over r²SCAN+rVV10's modes of that motion, by our code's assignment, whatever their phase or intensity, so neither it nor a highest mode need be where a member's band peaks. The other methods' modes are matched to those. Anharmonicity, which these values lack, lowers a stretch of H by about 4%, or more if it's hydrogen-bonded. Against 27 measured bands of groups on oxides and nitrides, mostly as powders or films, r²SCAN+rVV10's wavenumbers (with anharmonicity for stretches of H, and otherwise harmonic) are a median 1.5% off, or 27 cm⁻¹, with 11 too high. 25 are within 6%, and the worst is 9% off. Of 24 differences of 20 cm⁻¹ or more between like bands, 19 have the right sign, and their median error is 60%. 2 more measured bands couldn't be matched with a calculated one. 1 hadn't finished, and couldn't turn the verdict. That missed our marks, which were a median of 2.5%, nine in ten within 6%, four signs in five, and differences to 50%."], "members": [{"member": "SiMe₃(NC₄H₈)", "note": "Here it's the highest heavy-atom stretch of O on two Si.", "r²SCAN+rVV10": 1133.0, "rev-vdW-DF2": 1093.0}, {"member": "SiMe₃(NEt₂)", "note": "Here it's the highest heavy-atom stretch of O on two Si.", "r²SCAN+rVV10": 1151.0, "rev-vdW-DF2": 1112.0, "PBEsol": 1107.0}, {"member": "SiMe₃(OEt)", "note": "Here it's the highest heavy-atom stretch of O on two Si.", "r²SCAN+rVV10": 1120.0, "rev-vdW-DF2": 1090.0, "PBEsol": 1087.0}, {"member": "SiMe₃(OMe)", "note": "Here it's the highest heavy-atom stretch of O on two Si.", "r²SCAN+rVV10": 1122.0, "PBEsol": 1087.0}, {"member": "SiMe₃Cl", "note": "Here it's the highest heavy-atom stretch of O on two Si.", "r²SCAN+rVV10": 1146.0, "rev-vdW-DF2": 1103.0, "PBEsol": 1118.0}], "agreement": {"margin": 10.0, "all methods": {"on_each_member's_sign": {"agree": 5, "disagree": 0}, "on_each_pair's_order": {"agree": 5, "disagree": 0, "too_close_to_tell": 4}}, "rev-vdW-DF2 against r²SCAN+rVV10": {"on_each_member's_sign": {"agree": 4, "disagree": 0}, "on_each_pair's_order": {"agree": 3, "disagree": 0, "too_close_to_tell": 3}, "mean_difference": -38.0, "mean_absolute_difference_as_percent_of_the_mean_size": 3.3, "mean_absolute_difference_in_changes_between_members_as_percent_of_their_mean_size": 37.7}, "PBEsol against r²SCAN+rVV10": {"on_each_member's_sign": {"agree": 4, "disagree": 0}, "on_each_pair's_order": {"agree": 4, "disagree": 0, "too_close_to_tell": 2}, "mean_difference": -35.0, "mean_absolute_difference_as_percent_of_the_mean_size": 3.1, "mean_absolute_difference_in_changes_between_members_as_percent_of_their_mean_size": 42.7}}}, {"quantity": "the harmonic wavenumber of the mean C–H stretch of CH₃ on C, after the step, in cm⁻¹", "methods_and_checks": ["Plane-wave PAW DFT on slabs in VASP 6.6.1, with each method's force constants at its own minimum, for the atoms around the named group alone. In the quantity's name, M stands for an added group's central atom, A for one of the face's own atoms other than C, N, O or a chalcogen, and Hal for a halogen. A mean is over r²SCAN+rVV10's modes of that motion, by our code's assignment, whatever their phase or intensity, so neither it nor a highest mode need be where a member's band peaks. The other methods' modes are matched to those. Anharmonicity, which these values lack, lowers a stretch of H by about 4%, or more if it's hydrogen-bonded. Against 27 measured bands of groups on oxides and nitrides, mostly as powders or films, r²SCAN+rVV10's wavenumbers (with anharmonicity for stretches of H, and otherwise harmonic) are a median 1.5% off, or 27 cm⁻¹, with 11 too high. 25 are within 6%, and the worst is 9% off. Of 24 differences of 20 cm⁻¹ or more between like bands, 19 have the right sign, and their median error is 60%. 2 more measured bands couldn't be matched with a calculated one. 1 hadn't finished, and couldn't turn the verdict. That missed our marks, which were a median of 2.5%, nine in ten within 6%, four signs in five, and differences to 50%."], "members": [{"member": "SiMe₃(NEt₂)", "r²SCAN+rVV10": 3078.0, "rev-vdW-DF2": 2992.0, "PBEsol": 3012.0}, {"member": "SiMe₃(OEt)", "r²SCAN+rVV10": 3079.0, "rev-vdW-DF2": 2990.0, "PBEsol": 3004.0}], "agreement": {"margin": 10.0, "all methods": {"on_each_member's_sign": {"agree": 2, "disagree": 0}, "on_each_pair's_order": {"agree": 0, "disagree": 0, "too_close_to_tell": 1}}, "rev-vdW-DF2 against r²SCAN+rVV10": {"on_each_member's_sign": {"agree": 2, "disagree": 0}, "on_each_pair's_order": {"agree": 0, "disagree": 0, "too_close_to_tell": 1}, "mean_difference": -87.5, "mean_absolute_difference_as_percent_of_the_mean_size": 2.8, "mean_absolute_difference_in_changes_between_members_as_percent_of_their_mean_size": null}, "PBEsol against r²SCAN+rVV10": {"on_each_member's_sign": {"agree": 2, "disagree": 0}, "on_each_pair's_order": {"agree": 0, "disagree": 0, "too_close_to_tell": 1}, "mean_difference": -70.5, "mean_absolute_difference_as_percent_of_the_mean_size": 2.3, "mean_absolute_difference_in_changes_between_members_as_percent_of_their_mean_size": null}}}]}